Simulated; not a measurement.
{"formula": "Y2O3", "space_group": "Ia-3", "property": "point defect", "of": {"defect": "Er on Y's site", "site": ["Y", "24d", 0.2826, 0, 0.25]}, "method": {"name": "HSE06 supercell at one k-point, with the atoms relaxed from where r²SCAN left them after a search in PBEsol, and corrected for its size, with r²SCAN's changes of energy in a larger supercell of 160 atoms, with the 4f electrons of Er held in the core, as many as Er³⁺ has", "program": "VASP 6.6.1, with our DFT code for the band gap and the permittivities, and pydefect 0.10.1 for the correction", "known_error": "This sort of defect wasn't checked systematically, but donors' levels deeper than 0.1 eV were 0.3 eV from measured ones on average, and anion vacancies' 0.5 eV; any level at which the 4f shell of Er gains or loses an electron is missing, and so is any charge that needs one; those tests had no larger supercell and no relaxation in the hybrid. This method failed a later check on impurities of many sorts, though it would have passed without the cases in Ge. It missed 11 of 52 measured levels, and we allowed at most a fifth. With each missed one put at a band edge, it was off by 17% of the gap on average, and a guess of mid-gap by 24%. That leaves out 54 more, which it hadn't settled or hadn't been run for. Of the 33 in hosts other than Ge it missed 2, and was off by 9%, against that guess's 24%."}, "notes": ["An electron that might trap itself beside it wasn't sought. An element's sites are numbered in the order in which the structure lists them.", "The remaining notes are on the crystal's structure and ground state.", "The gap in r²SCAN is typically 20 to 30% too narrow, by our tests."], "caution": "Some of these results are doubtful; see the notes after them.", "values": {"stable_charges": null, "transition_levels": null}, "structure": {"cell": {"a": 10.61}, "sites": [["Y", "8a", 0, 0, 0], ["Y", "24d", 0.2826, 0, 0.25], ["O", "48e", 0.0983, 0.1408, 0.6299]], "relaxed_in": "r²SCAN", "starting_structure": "a measured one from the Crystallography Open Database"}, "ground_state": {"method": "r²SCAN", "program": "our DFT code", "energy_above_hull_meV_per_atom": 0, "magnetic_order": "none"}, "notes_on_the_results": {"notes": ["Charges from +2 to −2 were calculated, in a supercell of 80 atoms whose images lie 10.6 Å apart. There, at one mean-value k-point, away from Γ, VASP relaxed 46 defect structures with PBEsol, and then, with r²SCAN, the best at each charge that the defect held. A relaxation stops, often at its first step in the second functional, once it is predicted to gain under 4 meV more in the first or 8 meV in the second, and that gain is counted. One that runs out of steps may have up to 50 meV left. The size correction (after Kumagai and Oba) uses a static permittivity of 12.8. Each of two sites of Y had its own search through the charges. The numbers here are for the site Y2, on which the defect costs least in r²SCAN, to within 0.1 eV, in mid-gap.", "VASP then relaxed the perfect cell and five of the defect's structures in HSE06, on the same lattice. The perfect cell's atoms moved by up to 0.01 Å, which gained 0.01 eV, and the defect's structures were given the same moves beforehand. The valence-band top is the perfect cell's highest level, moved by r²SCAN's step from its k-point to the true top, and the gap of 5.7 eV is HSE06's by our DFT code.", "With r²SCAN, VASP also relaxed the states that are stable or nearly so in a larger supercell, of 160 atoms whose images lie 15.0 Å apart, and corrected them likewise. That changed their energies by +0.07 eV at +2, 0.00 eV at +1, 0.00 eV at 0, −0.01 eV at −1 and +0.03 eV at −2. HSE06 wasn't run in that cell, and its energies at those charges are given the same changes.", "Its levels in HSE06 aren't settled, since not every run finished soundly.", "Counting from the valence-band top, the study from r²SCAN's energies, in the same gap, has (+2/+1) unsettled at 0.16 eV; (+1/0) at 0.57 eV; (0/−1) at 5.50 eV. That study's energy at a charge of +1 isn't plain r²SCAN's, whose self-interaction tends to spread a carrier. The trapped hole's energy is taken from its orbital, as calculated in the same structure without that carrier. Not all of that study's levels are settled.", "These further numbers aren't settled. By HSE06's own states, at +2 and 0, (+2/0) lies 0.49 eV above the valence-band top.", "This defect has settled charges or levels only in r²SCAN, so no other functional confirms them.", "Across a series of dopants on Y's site in this crystal, r²SCAN, HSE06 and DD-RSH-CAM mostly agree on the trend of the levels that all three give as values. Among 10 dopants, 11 pairs of those levels have the same charges and lie at least 5% of the gap apart in some functional, and all three put 9 of these pairs in the same order. That leaves out any level that one of them doesn't settle, on which they may agree less. On whether a dopant can turn positive, negative, both or neither anywhere in the gap, they agree for 6 of the 8 whose stable charges all three give.", "The remaining notes are on the crystal's structure and ground state.", "Only estimates put some other structures of this formula higher, so one may still be lower. They rest partly on a stored DFT result in ABINIT's r²SCAN, shifted by a fit to the scale of our DFT code's r²SCAN, and partly on structures that a learned potential relaxed, and DFT didn't."]}, "run_times": {"this_property": ["Our DFT code, r²SCAN single point (40 atoms, 3×3×3 k-mesh): 11 s on 4 vCPUs (Intel Xeon 6975P-C).", "Our DFT code, HSE06 single point with band energies (40 atoms, 2×2×2 k-mesh, bands at 2 k-points): 1.7 min on 16 vCPUs (AMD EPYC).", "Our DFT code, r²SCAN single point with band energies (40 atoms, 32 k-points, bands at 4 k-points): 79 s on 4 vCPUs (AMD EPYC 7R43).", "Our DFT code, r²SCAN DFPT Γ-point phonons, permittivity and Born charges with their ground state (40 atoms, 3×3×3 k-mesh, further k-points of its own for the field's response): 6 s on one H100 GPU.", "pydefect, finite-size charge corrections, 59 runs: 2 to 8 s each on 4 vCPUs, summing to 2.8 min.", "Its runs, timed or not, include those on the perfect crystal, and the semilocal search for the defect's structures."]}}